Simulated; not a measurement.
{"material": "amorphous SiO₂/largely crystalline HfO₂ with an oxide layer of 75% Zr and 25% Sn", "family": "dipole layers between amorphous silica and largely crystalline hafnia", "design": {"dopant": "Zr", "codopant": "Sn", "share": 25}, "added_cations_1e14_per_cm2": {"Sn": 1.81, "Zr": 5.44}, "method": "Learned potentials made this structure. NEP89 quenched the two films, and PET-MAD relaxed them, and then, with every mass set to 25 u, melted the middle of the stack at 5000 K, held it at 3200 K for 4.5 ps, cooled it to 1400 K in 9 ps and then to 100 K, and relaxed it. r²SCAN at 500 eV (PAW, Γ point, dipole correction) then relaxed it for up to 12 steps, towards 0.12 eV/Å. Atoms tagged 0 stayed where the potentials put them, and those tagged 2 moved as one body. The undoped stacks' and crystalline oxides' values were calculated beforehand in the DFT code, with the same PAW files. A threshold shift is the vacuum step of a blank, which is the same stack with a layer of HfO₂, less this stack's.", "check_against_measurements": "This method missed its check: for six elements, differences between mean shifts were 0.32 V off, where 0.25 was allowed and predicting no change gives 0.44. That supports a large change's direction, and not its size. The other quantities are unchecked. No measured shift was compared for Sn. No measured shift was compared for Zr.", "limits": "There is no silicon channel, gate metal or fixed charge, and the layer was put at the interface by hand. The potentials have no explicit long-range electrostatics. PET-MAD's energies favour large dipoles more than r²SCAN's do, so it probably exaggerates differences between layers. The slab's free faces can set its gap. The melt's height is fixed by an assumed volume for each oxide, which the added thickness mostly repeats.", "note": "This is one small glass. Its step scatters from glass to glass by 0.6 to 1.2 V, depending on the layer, so only the mean of many is a prediction. A state's shares are as the DFT code divides it among the atoms, and another division would give other shares.", "zero_of_the_shifts": "The blank only adds HfO₂ to HfO₂, which should shift nothing, yet its vacuum step lies 0.26 ± 0.05 V from that of the stack with no layer, for an unknown cause. So the zero of these shifts is unsure by about that much, and those from the blank were mostly more negative than the measured ones. This layer's mean shift is negative from the blank and positive from the stack with no layer, so the calculation doesn't show which way it moves a threshold.", "threshold_shift_of_all_cells_V": {"mean": -0.15, "standard_error": 0.069, "cells": 124, "mean_from_the_stack_with_no_layer": 0.107}, "r2SCAN": {"vacuum_step_hafnia_less_silica_eV": -0.485, "slab_gap_eV": 1.46, "highest_filled_state_shares": {"O": 0.95, "Si": 0.0, "Hf": 0.05, "Sn": 0.0, "Zr": 0.0}, "lowest_empty_state_shares": {"O": 0.53, "Si": 0.06, "Hf": 0.0, "Sn": 0.4, "Zr": 0.01}, "threshold_shift_V": -0.531, "largest_force_left_eV_per_angstrom": 1.029, "dopants": {"Sn": {"effective_coordination_number": 4.94, "oxygen_bond_angstrom": 2.047, "share_of_its_oxygens_on_Si": 0.5, "share_of_its_oxygens_on_Hf": 0.5}, "Zr": {"effective_coordination_number": 5.29, "oxygen_bond_angstrom": 2.086, "share_of_its_oxygens_on_Si": 0.42, "share_of_its_oxygens_on_Hf": 0.54}}, "Si_O_Si_bridges": 38, "oxygens_on_one_Si": 20, "O_O_bonds": 0}, "structure_from_the_learned_potentials": {"cell_angstrom": [10.5, 10.5, 29.0], "elements": "O Si O O O Si Si Si Si O O Si O O O O Si O O O O O O Si O Si O O O O O Si O O O O Si O O Si O O Si O Si Si O O O Si Si Si Si O Si Si O Si O O O Si Si O O O O O O O O O O Hf O O O Hf Hf Hf O O O Hf O O O O Hf Hf Hf Hf O Hf Hf O O O O O Hf Hf O O O Hf Hf Hf O O O O O O O Hf O O O O O O O Hf O O Hf Hf Hf O O Hf O O O O Hf O O O O O O Hf O Sn O O O Zr O O O Zr Zr O Sn Zr O O O O Zr O O O Zr O", "tags": "100111011111110000011000110101110111101010111000010100011101000001110001222211122121211111112122112221212221222211121112211212122111221122112212111111111111111111111111", "positions_angstrom": [[2.169, 9.865, 12.054], [4.524, 10.298, 5.737], [1.972, 4.996, 6.283], [3.298, 10.456, 9.744], [1.221, 3.638, 9.714], [0.59, 2.562, 10.766], [3.104, 3.962, 6.853], [9.302, 7.889, 17.776], [6.068, 7.685, 10.224], [1.142, 8.961, 9.736], [5.611, 8.176, 16.514], [2.037, 8.756, 13.264], [1.012, 1.046, 10.388], [7.465, 4.33, 10.763], [4.598, 0.019, 7.375], [3.506, 0.895, 5.074], [0.924, 6.164, 6.748], [7.426, 4.479, 6.13], [9.435, 8.549, 8.447], [7.486, 2.646, 12.779], [7.278, 8.467, 10.995], [1.912, 10.171, 6.679], [0.801, 6.593, 8.317], [9.848, 1.529, 6.081], [0.436, 8.751, 13.603], [5.84, 7.041, 15.33], [3.828, 8.836, 5.513], [6.508, 0.389, 11.722], [4.62, 3.964, 6.186], [1.275, 2.94, 12.22], [2.747, 5.73, 10.559], [0.116, 7.757, 9.297], [3.237, 8.404, 8.032], [6.845, 7.87, 14.425], [9.383, 4.51, 12.717], [2.567, 7.364, 12.607], [1.875, 10.18, 10.5], [7.57, 10.186, 7.33], [6.792, 6.453, 9.424], [2.565, 8.672, 6.557], [10.395, 9.004, 18.238], [9.697, 3.078, 6.488], [8.424, 3.532, 11.823], [4.263, 6.762, 14.925], [3.576, 6.374, 11.806], [2.15, 1.126, 5.957], [9.974, 0.565, 7.394], [9.91, 5.659, 6.364], [6.497, 2.114, 6.717], [2.732, 4.292, 9.8], [7.138, 0.727, 6.147], [7.773, 10.06, 11.146], [8.919, 4.444, 6.836], [8.658, 4.427, 8.455], [4.135, 9.626, 8.66], [7.27, 4.886, 9.263], [5.416, 8.85, 9.291], [0.755, 5.78, 16.801], [6.092, 4.233, 8.332], [10.069, 6.388, 17.837], [2.488, 2.455, 6.853], [8.942, 10.105, 8.212], [6.124, 3.7, 6.789], [1.508, 7.546, 6.074], [8.492, 1.073, 5.302], [4.91, 7.138, 11.232], [8.434, 0.068, 9.716], [10.038, 7.097, 10.625], [3.309, 4.565, 8.318], [6.03, 0.002, 5.201], [0.724, 1.404, 5.224], [3.616, 3.228, 10.649], [3.701, 2.723, 22.108], [5.451, 3.84, 22.389], [0.204, 5.25, 21.908], [5.445, 5.211, 23.858], [9.295, 6.556, 20.357], [8.306, 2.928, 18.706], [3.481, 7.952, 16.691], [7.204, 1.257, 23.499], [7.202, 0.0, 21.917], [1.186, 1.23, 18.812], [1.95, 10.461, 23.871], [3.023, 0.593, 15.372], [7.199, 7.974, 22.1], [1.762, 6.977, 16.443], [1.931, 9.513, 20.309], [0.14, 5.108, 15.486], [3.696, 6.239, 19.695], [3.618, 10.003, 19.383], [0.303, 5.354, 19.805], [2.601, 3.029, 18.5], [3.69, 5.251, 21.908], [0.138, 1.285, 16.999], [8.955, 3.839, 22.392], [8.948, 5.213, 23.859], [2.08, 2.055, 16.641], [5.44, 6.811, 20.368], [8.957, 10.461, 23.869], [5.452, 10.462, 23.872], [5.449, 9.092, 22.399], [7.39, 6.576, 20.03], [3.698, 10.499, 21.915], [3.982, 1.473, 18.783], [0.204, 2.724, 22.11], [3.695, 6.502, 23.493], [1.952, 3.841, 22.396], [0.118, 10.28, 19.774], [0.203, 0.001, 21.911], [0.198, 7.975, 22.103], [5.455, 2.404, 23.919], [1.944, 7.654, 23.923], [9.225, 3.818, 20.216], [5.448, 9.609, 20.179], [4.266, 4.23, 19.252], [3.703, 1.254, 23.499], [9.145, 0.113, 16.118], [3.381, 10.005, 17.114], [6.18, 5.498, 15.812], [1.954, 2.403, 23.926], [5.449, 7.651, 23.921], [1.8, 6.551, 20.133], [6.797, 3.08, 17.194], [7.196, 6.504, 23.488], [9.694, 2.957, 17.269], [7.194, 5.25, 21.904], [7.326, 9.364, 15.924], [8.95, 9.092, 22.395], [0.204, 1.252, 23.499], [6.701, 1.785, 19.421], [1.398, 4.716, 17.88], [7.268, 10.39, 19.621], [7.206, 2.725, 22.105], [8.945, 7.654, 23.92], [5.182, 0.914, 15.536], [1.76, 3.748, 20.223], [1.947, 9.092, 22.396], [3.697, 7.974, 22.109], [3.538, 8.132, 18.733], [3.966, 5.136, 12.762], [1.948, 5.212, 23.87], [8.953, 2.404, 23.926], [9.094, 0.973, 18.9], [0.198, 6.506, 23.493], [4.163, 6.133, 17.605], [5.605, 4.718, 17.687], [1.01, 0.351, 15.218], [9.935, 2.101, 14.277], [9.004, 9.888, 12.224], [3.368, 3.0, 12.614], [8.876, 9.425, 20.411], [7.482, 0.118, 14.336], [7.857, 7.95, 18.583], [6.117, 1.364, 13.491], [0.275, 3.808, 13.99], [7.211, 4.984, 18.84], [9.261, 7.543, 12.489], [9.745, 0.109, 14.175], [4.237, 3.484, 16.719], [9.488, 2.644, 10.925], [2.938, 9.149, 14.588], [3.791, 1.193, 13.392], [5.528, 1.572, 17.415], [5.112, 3.266, 13.885], [2.401, 3.812, 14.333], [8.803, 8.074, 16.254], [4.18, 4.644, 14.937], [6.678, 10.382, 17.626]]}, "structure_after_r2SCAN": {"cell_angstrom": [10.5, 10.5, 29.0], "elements": "O Si O O O Si Si Si Si O O Si O O O O Si O O O O O O Si O Si O O O O O Si O O O O Si O O Si O O Si O Si Si O O O Si Si Si Si O Si Si O Si O O O Si Si O O O O O O O O O O Hf O O O Hf Hf Hf O O O Hf O O O O Hf Hf Hf Hf O Hf Hf O O O O O Hf Hf O O O Hf Hf Hf O O O O O O O Hf O O O O O O O Hf O O Hf Hf Hf O O Hf O O O O Hf O O O O O O Hf O Sn O O O Zr O O O Zr Zr O Sn Zr O O O O Zr O O O Zr O", "tags": "100111011111110000011000110101110111101010111000010100011101000001110001222211122121211111112122112221212221222211121112211212122111221122112212111111111111111111111111", "positions_angstrom": [[2.06, 9.913, 12.073], [4.524, 10.298, 5.737], [1.972, 4.996, 6.283], [3.259, 10.426, 9.751], [1.282, 3.563, 9.574], [0.652, 2.599, 10.705], [3.104, 3.962, 6.853], [10.289, 8.082, 17.211], [6.171, 7.67, 10.064], [1.102, 8.906, 9.806], [6.518, 8.036, 15.736], [2.222, 8.637, 13.116], [0.932, 1.026, 10.404], [7.542, 4.587, 10.762], [4.598, 0.019, 7.375], [3.506, 0.895, 5.074], [0.924, 6.164, 6.748], [7.426, 4.479, 6.13], [9.435, 8.549, 8.447], [7.69, 2.859, 12.719], [7.396, 8.372, 10.909], [1.912, 10.171, 6.679], [0.801, 6.593, 8.317], [9.848, 1.529, 6.081], [0.622, 8.321, 13.432], [6.749, 6.791, 14.641], [3.828, 8.836, 5.513], [6.795, 0.358, 11.688], [4.62, 3.964, 6.186], [1.454, 3.022, 12.087], [2.735, 5.644, 10.508], [0.102, 7.735, 9.268], [3.237, 8.404, 8.032], [7.924, 7.417, 13.678], [9.565, 4.834, 12.621], [2.832, 7.408, 12.309], [1.827, 10.177, 10.483], [7.57, 10.186, 7.33], [6.9, 6.544, 9.137], [2.565, 8.672, 6.557], [11.336, 9.312, 17.533], [9.697, 3.078, 6.488], [8.568, 3.797, 11.765], [5.158, 6.696, 14.265], [3.736, 6.269, 11.623], [2.15, 1.126, 5.957], [9.974, 0.565, 7.394], [9.91, 5.659, 6.364], [6.497, 2.114, 6.717], [2.774, 4.211, 9.764], [7.138, 0.727, 6.147], [7.935, 9.932, 11.074], [8.919, 4.444, 6.836], [8.658, 4.427, 8.455], [4.135, 9.626, 8.66], [7.286, 4.946, 9.195], [5.443, 8.912, 9.309], [1.566, 5.755, 16.289], [6.092, 4.233, 8.332], [11.206, 6.686, 17.369], [2.488, 2.455, 6.853], [8.942, 10.105, 8.212], [6.124, 3.7, 6.789], [1.508, 7.546, 6.074], [8.492, 1.073, 5.302], [5.091, 6.924, 11.015], [8.535, 0.088, 9.71], [9.996, 6.98, 10.586], [3.309, 4.565, 8.318], [6.03, 0.002, 5.201], [0.724, 1.404, 5.224], [3.712, 3.164, 10.563], [4.758, 2.718, 21.561], [6.508, 3.834, 21.843], [1.261, 5.245, 21.361], [6.501, 5.205, 23.312], [10.296, 6.596, 19.845], [9.213, 2.968, 18.157], [4.39, 7.807, 16.107], [8.26, 1.252, 22.952], [8.258, -0.005, 21.37], [1.999, 1.451, 18.456], [3.006, 10.455, 23.324], [3.612, 0.427, 15.018], [8.255, 7.969, 21.553], [2.828, 6.526, 15.638], [2.949, 9.468, 19.702], [0.547, 5.342, 15.151], [4.695, 6.048, 19.246], [4.681, 9.779, 18.836], [1.295, 5.423, 19.297], [3.488, 2.929, 17.99], [4.746, 5.245, 21.361], [0.859, 1.164, 16.625], [10.011, 3.833, 21.845], [10.004, 5.208, 23.312], [2.842, 1.842, 16.22], [6.455, 6.708, 19.769], [10.013, 10.456, 23.322], [6.508, 10.456, 23.325], [6.505, 9.086, 21.852], [8.399, 6.557, 19.479], [4.755, 10.494, 21.368], [4.784, 1.331, 18.368], [1.26, 2.718, 21.563], [4.751, 6.496, 22.946], [3.008, 3.836, 21.849], [1.173, 10.346, 19.314], [1.259, -0.004, 21.364], [1.254, 7.97, 21.556], [6.512, 2.398, 23.372], [3.0, 7.649, 23.376], [10.243, 3.843, 19.612], [6.508, 9.499, 19.699], [5.392, 4.156, 18.76], [4.759, 1.249, 22.952], [9.706, 0.236, 15.795], [4.138, 9.776, 16.672], [7.064, 5.332, 15.235], [3.01, 2.398, 23.379], [6.506, 7.646, 23.374], [2.826, 6.588, 19.567], [7.666, 3.018, 16.624], [8.253, 6.499, 22.941], [10.496, 2.9, 16.599], [8.25, 5.244, 21.357], [8.08, 9.381, 15.677], [10.006, 9.086, 21.848], [1.26, 1.247, 22.952], [7.62, 1.808, 18.892], [2.142, 4.624, 17.33], [8.267, 10.404, 19.186], [8.262, 2.719, 21.558], [10.001, 7.648, 23.373], [5.715, 0.878, 15.26], [2.87, 3.892, 19.695], [3.004, 9.086, 21.849], [4.753, 7.969, 21.562], [4.657, 7.903, 18.144], [4.024, 5.062, 12.642], [3.004, 5.206, 23.323], [10.009, 2.399, 23.379], [10.0, 1.019, 18.404], [1.254, 6.5, 22.946], [4.983, 5.903, 16.843], [6.568, 4.666, 17.098], [1.498, 0.391, 14.719], [10.069, 2.161, 13.786], [9.272, 9.588, 12.032], [3.579, 2.959, 12.532], [9.951, 9.453, 19.858], [7.951, 0.033, 14.075], [8.867, 8.09, 18.076], [6.451, 1.444, 13.345], [0.529, 3.861, 13.847], [8.24, 5.023, 18.182], [9.501, 7.558, 12.448], [10.152, 0.252, 13.82], [4.964, 3.361, 16.412], [9.577, 2.845, 10.882], [3.242, 8.961, 14.351], [4.228, 1.109, 13.125], [6.322, 1.619, 17.076], [5.295, 3.287, 13.728], [2.622, 3.758, 14.269], [9.673, 8.155, 15.725], [4.43, 4.741, 14.802], [7.308, 10.315, 17.274]]}, "run_times": ["melt and quench of 2 cells with the learned potential PET-MAD, 64 runs (168 atoms): 4,384 to 7,392 s each on 4 vCPUs (AMD EPYC).", "r²SCAN relaxation, 128 runs (168 atoms): 112 to 1,447 s each on 16 vCPUs (AMD EPYC, Intel Xeon).", "HSE06 single point, 4 runs (168 atoms): 461 to 690 s each on 16 vCPUs (AMD EPYC, Intel Xeon)."]}